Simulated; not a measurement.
{"formula": "ZnMnSe2", "space_group": "P3m1", "property": "altermagnetism and spin splitting", "method": {"name": "r²SCAN", "program": "dft", "known_error": "Its classing of a given order agreed with a second analysis for all 137 antiferromagnets in our tests, so it is as sure as the calculated order and structure."}, "notes": ["These values belong to the calculated collinear order, which may well not be the real one, and another order would have others.", "The remaining notes are on the crystal's structure and ground state.", "r²SCAN can choose the wrong magnetic order, or give one to a crystal that really has none."], "caution": "The crystal's structure or ground state is in some doubt; see the notes after the results.", "values": {"is_altermagnet": false, "largest_spin_moment_within_a_sphere_μB": 4.24}, "structure": {"cell": {"a": 4.05, "c": 6.728}, "sites": [["Zn", "1a", 0, 0, 0], ["Mn", "1b", "1/3", "2/3", 0.4983], ["Se", "1a", 0, 0, 0.6341], ["Se", "1b", "1/3", "2/3", 0.1205]], "relaxed_in": "r²SCAN", "starting_structure": "a calculated one from the Alexandria database"}, "ground_state": {"method": "r²SCAN", "program": "dft", "energy_above_hull_meV_per_atom": 15, "magnetic_order": "antiferromagnetic"}, "notes_on_the_results": {"notes": ["In the calculated order, spins are opposed in 2/3 of the Mn–Mn pairs at 4.05 Å. The real crystal's pattern can be another.", "It isn't an altermagnet, since a translation takes one spin's atoms to the other's, which makes the two spins' bands the same at every k-point. None of the orders that were searched is one.", "The remaining notes are on the crystal's structure and ground state.", "A non-collinear magnetic order, of which none was calculated, is likely to be lower.", "In its magnetic order, a distortion shifts atoms by up to 0.02 Å, which is averaged out in the structure that is given.", "Without a U, the gap in r²SCAN of a compound with moments on an open d shell can be several times too narrow."]}}